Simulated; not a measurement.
{"series": "The cleavage of rutile-type crystals on (1 0 0)", "what_changes": "the crystal", "about": "These values are gathered from the members' own records, and the series may have further members that aren't given here. A pair of members is compared in the methods that have both. The methods disagree on it if two put it in opposite orders, each by more than any stated margin, and it's otherwise too close to tell if one is within that margin. Signs are counted likewise. A percentage is null where the mean size is within the margin. Agreement between methods doesn't show that they're right.", "quantities": [{"quantity": "the lowest relaxed work of separation, in J/m²", "methods_and_checks": [{"for": ["MgF2", "SiO2", "TiO2", "GeO2", "SnO2"], "about": "The work of separation is the energy to part the crystal at a cut, per unit area, and so is the sum of the two new faces' energies. The rigid one moves the two sides apart with no atom relaxed, and the traction is its slope with the opening. r²SCAN relaxed a member in VASP 6.6.1 (a patched build), and any other functional is a single point on its structures, strained to its own lattice but for HSE06 and r²SCAN+rVV10. On the cases calculated so far, the main method missed its check against published measurements, most of them taken from abstracts or at second hand: Griffith's toughness was off by 31% (0.18 MPa√m) at the median of 37 measured planes of brittle crystals, and too low in 25, and the order was right in 92% of the pairs whose measurements differ by over 30%. The plane of lowest toughness was one that is seen to cleave most readily in 36 of 47 crystals."}, {"for": ["RuO2", "IrO2"], "about": "The work of separation is the energy to part the crystal at a cut, per unit area, and so is the sum of the two new faces' energies. The rigid one moves the two sides apart with no atom relaxed, and the traction is its slope with the opening. r²SCAN relaxed a member in VASP 6.6.1 (a patched build), and any other functional is a single point on its structures, strained to its own lattice but for HSE06 and r²SCAN+rVV10. The main method missed its check against published measurements, most of them taken from abstracts or at second hand: Griffith's toughness was off by 64% (1.3 MPa√m) at the median of 12 measured planes of metallic crystals, and too low in 9, as plastic flow adds to the real one, and the order was right in 60% of the pairs whose measurements differ by over 30%. The plane of lowest toughness was one that is seen to cleave most readily in 36 of 47 crystals."}], "members": [{"member": "MgF2", "r2SCAN": 1.796, "PBEsol": 1.52, "r2SCAN+rVV10": 2.06, "HSE06": 1.466}, {"member": "SiO2", "r2SCAN": 2.66, "PBEsol": 2.61, "r2SCAN+rVV10": 3.27, "HSE06": 2.38}, {"member": "TiO2", "r2SCAN": 1.856, "PBEsol": 1.641, "r2SCAN+rVV10": 2.34, "HSE06": 1.533}, {"member": "GeO2", "r2SCAN": 2.38, "PBEsol": 2.08, "r2SCAN+rVV10": 2.94, "HSE06": 2.06}, {"member": "RuO2", "note": "So no moments are included. ", "r2SCAN": 3.52, "PBEsol": 3.32, "RPBE": 2.09, "r2SCAN+rVV10": 4.1}, {"member": "SnO2", "r2SCAN": 2.9, "PBEsol": 2.54, "r2SCAN+rVV10": 3.35, "HSE06": 2.63}, {"member": "IrO2", "note": "From either of two starts, a single point for PBEsol's value kept under half the moments of the state that it repeats, so it may be another magnetic state's. From either of two starts, a single point for RPBE's value kept under half the moments of the state that it repeats, so it may be another magnetic state's. r²SCAN gave the host's atoms at the faces moments of up to 0.48 μB, though the crystal isn't a magnet. It tends to overstate metals' magnetism.", "r2SCAN": 4.69, "PBEsol": 4.53, "RPBE": 3.2, "r2SCAN+rVV10": 5.29}], "agreement": {"margin": 0.03, "all methods": {"on_each_member's_sign": {"agree": 7, "disagree": 0}, "on_each_pair's_order": {"agree": 20, "disagree": 1}}, "PBEsol against r2SCAN": {"on_each_member's_sign": {"agree": 7, "disagree": 0}, "on_each_pair's_order": {"agree": 20, "disagree": 1}, "mean_difference": -0.223, "mean_absolute_difference_as_percent_of_the_mean_size": 7.9, "mean_absolute_difference_in_changes_between_members_as_percent_of_their_mean_size": 10.3}, "r2SCAN+rVV10 against r2SCAN": {"on_each_member's_sign": {"agree": 7, "disagree": 0}, "on_each_pair's_order": {"agree": 21, "disagree": 0}, "mean_difference": 0.507, "mean_absolute_difference_as_percent_of_the_mean_size": 17.9, "mean_absolute_difference_in_changes_between_members_as_percent_of_their_mean_size": 11.4}, "HSE06 against r2SCAN": {"on_each_member's_sign": {"agree": 5, "disagree": 0}, "on_each_pair's_order": {"agree": 10, "disagree": 0}, "mean_difference": -0.305, "mean_absolute_difference_as_percent_of_the_mean_size": 13.1, "mean_absolute_difference_in_changes_between_members_as_percent_of_their_mean_size": 5.4}, "RPBE against r2SCAN": {"on_each_member's_sign": {"agree": 2, "disagree": 0}, "on_each_pair's_order": {"agree": 1, "disagree": 0}, "mean_difference": -1.46, "mean_absolute_difference_as_percent_of_the_mean_size": 35.6, "mean_absolute_difference_in_changes_between_members_as_percent_of_their_mean_size": 5.1}}}, {"quantity": "the rigid work of separation, in J/m²", "methods_and_checks": [{"for": ["MgF2", "SiO2", "TiO2", "GeO2", "SnO2"], "about": "The work of separation is the energy to part the crystal at a cut, per unit area, and so is the sum of the two new faces' energies. The rigid one moves the two sides apart with no atom relaxed, and the traction is its slope with the opening. r²SCAN relaxed a member in VASP 6.6.1 (a patched build), and any other functional is a single point on its structures, strained to its own lattice but for HSE06 and r²SCAN+rVV10. On the cases calculated so far, the main method missed its check against published measurements, most of them taken from abstracts or at second hand: Griffith's toughness was off by 31% (0.18 MPa√m) at the median of 37 measured planes of brittle crystals, and too low in 25, and the order was right in 92% of the pairs whose measurements differ by over 30%. The plane of lowest toughness was one that is seen to cleave most readily in 36 of 47 crystals."}, {"for": ["RuO2", "IrO2"], "about": "The work of separation is the energy to part the crystal at a cut, per unit area, and so is the sum of the two new faces' energies. The rigid one moves the two sides apart with no atom relaxed, and the traction is its slope with the opening. r²SCAN relaxed a member in VASP 6.6.1 (a patched build), and any other functional is a single point on its structures, strained to its own lattice but for HSE06 and r²SCAN+rVV10. The main method missed its check against published measurements, most of them taken from abstracts or at second hand: Griffith's toughness was off by 64% (1.3 MPa√m) at the median of 12 measured planes of metallic crystals, and too low in 9, as plastic flow adds to the real one, and the order was right in 60% of the pairs whose measurements differ by over 30%. The plane of lowest toughness was one that is seen to cleave most readily in 36 of 47 crystals."}], "members": [{"member": "MgF2", "r2SCAN": 2.23, "PBEsol": 1.956, "r2SCAN+rVV10": 2.48}, {"member": "SiO2", "r2SCAN": 4.8, "PBEsol": 4.53, "r2SCAN+rVV10": 5.37}, {"member": "TiO2", "r2SCAN": 3.54, "PBEsol": 3.24, "r2SCAN+rVV10": 4.0}, {"member": "GeO2", "r2SCAN": 3.61, "PBEsol": 3.23, "r2SCAN+rVV10": 4.15}, {"member": "RuO2", "note": "So no moments are included. ", "r2SCAN": 4.37, "PBEsol": 4.14, "RPBE": 2.95, "r2SCAN+rVV10": 4.94}, {"member": "SnO2", "r2SCAN": 3.52, "PBEsol": 3.13, "r2SCAN+rVV10": 3.96}, {"member": "IrO2", "note": "From either of two starts, a single point for PBEsol's value kept under half the moments of the state that it repeats, so it may be another magnetic state's. From either of two starts, a single point for RPBE's value kept under half the moments of the state that it repeats, so it may be another magnetic state's. r²SCAN gave the host's atoms at the faces moments of up to 0.48 μB, though the crystal isn't a magnet. It tends to overstate metals' magnetism.", "r2SCAN": 5.05, "PBEsol": 4.88, "RPBE": 3.6, "r2SCAN+rVV10": 5.63}], "agreement": {"margin": 0.03, "all methods": {"on_each_member's_sign": {"agree": 7, "disagree": 0}, "on_each_pair's_order": {"agree": 19, "disagree": 0, "too_close_to_tell": 2}}, "PBEsol against r2SCAN": {"on_each_member's_sign": {"agree": 7, "disagree": 0}, "on_each_pair's_order": {"agree": 19, "disagree": 0, "too_close_to_tell": 2}, "mean_difference": -0.288, "mean_absolute_difference_as_percent_of_the_mean_size": 7.4, "mean_absolute_difference_in_changes_between_members_as_percent_of_their_mean_size": 8.4}, "r2SCAN+rVV10 against r2SCAN": {"on_each_member's_sign": {"agree": 7, "disagree": 0}, "on_each_pair's_order": {"agree": 20, "disagree": 0, "too_close_to_tell": 1}, "mean_difference": 0.487, "mean_absolute_difference_as_percent_of_the_mean_size": 12.6, "mean_absolute_difference_in_changes_between_members_as_percent_of_their_mean_size": 11.5}, "RPBE against r2SCAN": {"on_each_member's_sign": {"agree": 2, "disagree": 0}, "on_each_pair's_order": {"agree": 1, "disagree": 0}, "mean_difference": -1.43, "mean_absolute_difference_as_percent_of_the_mean_size": 30.5, "mean_absolute_difference_in_changes_between_members_as_percent_of_their_mean_size": 4.4}}}, {"quantity": "the peak of the rigid traction, in GPa", "methods_and_checks": [{"for": ["MgF2", "SiO2", "TiO2", "GeO2", "SnO2"], "about": "The work of separation is the energy to part the crystal at a cut, per unit area, and so is the sum of the two new faces' energies. The rigid one moves the two sides apart with no atom relaxed, and the traction is its slope with the opening. r²SCAN relaxed a member in VASP 6.6.1 (a patched build), and any other functional is a single point on its structures, strained to its own lattice but for HSE06 and r²SCAN+rVV10. On the cases calculated so far, the main method missed its check against published measurements, most of them taken from abstracts or at second hand: Griffith's toughness was off by 31% (0.18 MPa√m) at the median of 37 measured planes of brittle crystals, and too low in 25, and the order was right in 92% of the pairs whose measurements differ by over 30%. The plane of lowest toughness was one that is seen to cleave most readily in 36 of 47 crystals."}, {"for": ["RuO2", "IrO2"], "about": "The work of separation is the energy to part the crystal at a cut, per unit area, and so is the sum of the two new faces' energies. The rigid one moves the two sides apart with no atom relaxed, and the traction is its slope with the opening. r²SCAN relaxed a member in VASP 6.6.1 (a patched build), and any other functional is a single point on its structures, strained to its own lattice but for HSE06 and r²SCAN+rVV10. The main method missed its check against published measurements, most of them taken from abstracts or at second hand: Griffith's toughness was off by 64% (1.3 MPa√m) at the median of 12 measured planes of metallic crystals, and too low in 9, as plastic flow adds to the real one, and the order was right in 60% of the pairs whose measurements differ by over 30%. The plane of lowest toughness was one that is seen to cleave most readily in 36 of 47 crystals."}], "members": [{"member": "MgF2", "r2SCAN": 16.7, "PBEsol": 14.9, "r2SCAN+rVV10": 17.7}, {"member": "SiO2", "r2SCAN": 43.5, "PBEsol": 41.1, "r2SCAN+rVV10": 45.2}, {"member": "TiO2", "r2SCAN": 27.1, "PBEsol": 25.7, "r2SCAN+rVV10": 28.6}, {"member": "GeO2", "r2SCAN": 30.1, "PBEsol": 27.8, "r2SCAN+rVV10": 31.9}, {"member": "RuO2", "note": "So no moments are included. ", "r2SCAN": 37.3, "PBEsol": 36.8, "RPBE": 28.0, "r2SCAN+rVV10": 39.3}, {"member": "SnO2", "r2SCAN": 27.5, "PBEsol": 24.8, "r2SCAN+rVV10": 28.9}, {"member": "IrO2", "note": "From either of two starts, a single point for PBEsol's value kept under half the moments of the state that it repeats, so it may be another magnetic state's. From either of two starts, a single point for RPBE's value kept under half the moments of the state that it repeats, so it may be another magnetic state's. r²SCAN gave the host's atoms at the faces moments of up to 0.48 μB, though the crystal isn't a magnet. It tends to overstate metals' magnetism.", "r2SCAN": 42.9, "PBEsol": 42.8, "RPBE": 33.5, "r2SCAN+rVV10": 44.9}], "agreement": {"margin": 0.3, "all methods": {"on_each_member's_sign": {"agree": 7, "disagree": 0}, "on_each_pair's_order": {"agree": 19, "disagree": 2}}, "PBEsol against r2SCAN": {"on_each_member's_sign": {"agree": 7, "disagree": 0}, "on_each_pair's_order": {"agree": 19, "disagree": 2}, "mean_difference": -1.6, "mean_absolute_difference_as_percent_of_the_mean_size": 5.0, "mean_absolute_difference_in_changes_between_members_as_percent_of_their_mean_size": 10.3}, "r2SCAN+rVV10 against r2SCAN": {"on_each_member's_sign": {"agree": 7, "disagree": 0}, "on_each_pair's_order": {"agree": 19, "disagree": 0, "too_close_to_tell": 2}, "mean_difference": 1.63, "mean_absolute_difference_as_percent_of_the_mean_size": 5.1, "mean_absolute_difference_in_changes_between_members_as_percent_of_their_mean_size": 3.7}, "RPBE against r2SCAN": {"on_each_member's_sign": {"agree": 2, "disagree": 0}, "on_each_pair's_order": {"agree": 1, "disagree": 0}, "mean_difference": -9.35, "mean_absolute_difference_as_percent_of_the_mean_size": 23.3, "mean_absolute_difference_in_changes_between_members_as_percent_of_their_mean_size": 1.8}}}, {"quantity": "Griffith's toughness at its least, in MPa√m", "methods_and_checks": [{"for": ["MgF2", "SiO2", "TiO2", "GeO2", "SnO2"], "about": "The work of separation is the energy to part the crystal at a cut, per unit area, and so is the sum of the two new faces' energies. The rigid one moves the two sides apart with no atom relaxed, and the traction is its slope with the opening. r²SCAN relaxed a member in VASP 6.6.1 (a patched build), and any other functional is a single point on its structures, strained to its own lattice but for HSE06 and r²SCAN+rVV10. On the cases calculated so far, the main method missed its check against published measurements, most of them taken from abstracts or at second hand: Griffith's toughness was off by 31% (0.18 MPa√m) at the median of 37 measured planes of brittle crystals, and too low in 25, and the order was right in 92% of the pairs whose measurements differ by over 30%. The plane of lowest toughness was one that is seen to cleave most readily in 36 of 47 crystals."}, {"for": ["RuO2", "IrO2"], "about": "The work of separation is the energy to part the crystal at a cut, per unit area, and so is the sum of the two new faces' energies. The rigid one moves the two sides apart with no atom relaxed, and the traction is its slope with the opening. r²SCAN relaxed a member in VASP 6.6.1 (a patched build), and any other functional is a single point on its structures, strained to its own lattice but for HSE06 and r²SCAN+rVV10. The main method missed its check against published measurements, most of them taken from abstracts or at second hand: Griffith's toughness was off by 64% (1.3 MPa√m) at the median of 12 measured planes of metallic crystals, and too low in 9, as plastic flow adds to the real one, and the order was right in 60% of the pairs whose measurements differ by over 30%. The plane of lowest toughness was one that is seen to cleave most readily in 36 of 47 crystals."}], "members": [{"member": "MgF2", "r2SCAN": 0.493}, {"member": "SiO2", "r2SCAN": 1.13}, {"member": "TiO2", "r2SCAN": 0.72}, {"member": "GeO2", "r2SCAN": 0.89}, {"member": "RuO2", "note": "So no moments are included. ", "r2SCAN": 0.9}, {"member": "SnO2", "r2SCAN": 0.82}, {"member": "IrO2", "note": "From either of two starts, a single point for PBEsol's value kept under half the moments of the state that it repeats, so it may be another magnetic state's. From either of two starts, a single point for RPBE's value kept under half the moments of the state that it repeats, so it may be another magnetic state's. r²SCAN gave the host's atoms at the faces moments of up to 0.48 μB, though the crystal isn't a magnet. It tends to overstate metals' magnetism.", "r2SCAN": 1.05}]}]}